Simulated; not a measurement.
{"material": "amorphous Ge₂₆Te₄₀Se₃₄", "nominal_atomic_percent": {"Ge": 26.0, "Se": 34.0, "Te": 40.0}, "how_its_cells_were_made": "A learned potential (a NEP) cooled 6 melts of about 100 atoms (starting temperature 1200 K) at 0.7 K/ps, under 0.3 GPa, and another, PET-MAD, annealed them. VASP, in r²SCAN+rVV10 without spin, then relaxed each glass's atoms and volume at 0 K. The melts were cooled under a load, which was chosen to bring six trial glasses near their measured densities. So fast a quench leaves more disorder than a real glass has, and the composition may really crystallise or unmix.", "cell": "Number 3 of 6. One cell's values scatter about the glass's.", "atoms_in_the_cell": {"Ge": 26, "Se": 34, "Te": 40}, "structure": {"method": "A learned potential's quench, last relaxed in r²SCAN+rVV10 by our DFT code.", "cubic_cell_side_angstrom": 15.081, "positions_angstrom": {"Ge": [[13.15, 2.5, 2.12], [13.42, 12.94, 6.8], [13.06, 8.59, 12.99], [3.6, 2.0, 8.48], [11.58, 14.3, 9.73], [2.89, 7.8, 2.19], [12.95, 9.43, 6.52], [1.16, 9.95, 14.71], [7.06, 1.06, 6.71], [7.55, 5.3, 9.35], [4.39, 5.98, 14.4], [4.99, 13.22, 6.98], [9.36, 2.24, 9.49], [14.44, 6.66, 6.18], [7.25, 1.46, 2.84], [5.0, 1.42, 0.01], [12.9, 10.84, 9.87], [12.51, 2.62, 11.08], [7.7, 8.64, 9.31], [14.7, 15.05, 3.96], [3.37, 14.42, 12.69], [3.53, 14.84, 9.65], [0.29, 4.4, 8.95], [2.9, 13.25, 4.0], [4.21, 10.59, 4.32], [3.44, 5.38, 10.33]], "Se": [[7.4, 3.18, 10.45], [13.44, 0.61, 10.18], [13.52, 4.99, 7.58], [1.6, 6.36, 9.14], [11.28, 13.79, 7.43], [4.43, 8.24, 3.99], [6.66, 14.39, 8.26], [3.45, 12.67, 8.69], [11.64, 12.38, 11.19], [14.29, 9.33, 11.1], [1.59, 14.64, 2.66], [3.88, 14.77, 5.56], [1.63, 14.63, 11.11], [4.53, 12.23, 2.61], [11.79, 6.69, 12.4], [4.91, 1.58, 2.35], [8.6, 6.93, 10.72], [5.31, 2.71, 6.9], [3.9, 12.16, 13.36], [0.69, 7.73, 3.05], [3.41, 5.57, 1.46], [3.62, 3.06, 10.64], [14.67, 2.35, 3.94], [2.04, 11.29, 5.03], [11.17, 3.76, 9.48], [9.52, 0.1, 10.55], [5.22, 0.04, 11.36], [2.81, 0.78, 14.48], [0.04, 14.47, 6.21], [12.96, 11.36, 5.11], [0.01, 8.69, 7.25], [11.45, 9.63, 8.41], [9.19, 2.05, 7.14], [3.31, 9.37, 0.5]], "Te": [[8.49, 11.04, 12.78], [9.32, 12.23, 1.89], [11.5, 10.2, 14.31], [1.39, 2.69, 7.32], [6.76, 14.84, 14.28], [6.08, 11.04, 6.07], [5.25, 8.99, 10.14], [7.51, 3.79, 4.01], [8.82, 5.31, 7.07], [11.09, 1.24, 3.25], [2.62, 6.45, 12.55], [6.33, 7.71, 14.27], [7.49, 10.87, 0.28], [8.52, 11.11, 9.32], [12.63, 13.88, 2.9], [11.97, 0.27, 14.06], [13.13, 5.09, 1.89], [13.51, 12.24, 14.0], [11.02, 2.7, 13.21], [15.05, 11.7, 1.11], [7.9, 7.93, 6.8], [14.93, 7.71, 14.55], [14.26, 1.19, 0.12], [12.29, 7.48, 4.94], [6.33, 11.64, 10.98], [14.7, 3.95, 11.42], [10.23, 4.14, 4.0], [10.42, 5.77, 1.44], [7.33, 6.57, 1.53], [10.16, 9.73, 2.9], [5.18, 6.29, 8.62], [7.68, 14.72, 4.61], [7.6, 8.89, 3.32], [8.0, 4.1, 14.91], [9.96, 7.37, 14.01], [1.18, 5.73, 4.6], [14.85, 12.05, 8.74], [5.58, 3.64, 13.68], [1.89, 10.9, 12.36], [8.88, 0.58, 0.96]]}}, "density": {"method": "The volume that VASP's r²SCAN+rVV10 gave after the learned potential's quench.", "known_error": "It was about 4% under the measured density in 32 chalcogenide glasses and films.", "g_per_cm3": 4.68}, "thermal_conductivity": {"method": "Calculated by the harmonic theory of Allen and Feldman, in r²SCAN+rVV10 without spin, by our plane-wave PAW DFT code. That relaxed the cell's atoms again at its volume, to 0.003 eV/Å, and found its force constants by perturbation theory, at 300 eV and Γ. They were interpolated to 4×4×4 wavevectors, with the long-ranged forces of the Born charges. A mode's diffusivity sums its couplings to the others by the heat flux, and we gave that sum's delta function a Gaussian's standard deviation of 0.34 meV, which is four spacings of the lower half of the modes. The modes have Bose–Einstein statistics, and the structure is frozen at every temperature. Anharmonicity, the long free paths of sound waves, any electrons' heat and a film's interfaces are left out.", "known_error": "It usually reads low, and it failed its check on changes. For about 35 chalcogenide glasses and films at room temperature, it gave a median of about 0.75 of the measured value, and 0.6 to 1.15 for eight in ten. Most bulk selenides read about 0.7, as did Ge₂Sb₂Te₅, the best-measured film, while one laboratory's films and two Te-rich glasses mostly read high. It followed the changes among bulk Ge–Ga–Se glasses, but among like tellurides it did worse than assuming none. Other temperatures are unchecked, and many such glasses soften or crystallise below 600 K.", "at_300_k_w_per_m_k": 0.13, "along_x_y_and_z_at_300_k_w_per_m_k": [0.116, 0.145, 0.129], "by_temperature_w_per_m_k": {"100 K": 0.119, "150 K": 0.125, "200 K": 0.128, "250 K": 0.129, "300 K": 0.13, "400 K": 0.131, "500 K": 0.131, "600 K": 0.131}}, "dielectric_response": {"method": "Perturbation theory in r²SCAN+rVV10 by our DFT code, on one shifted k-point, with the ions' part from the harmonic modes at Γ. One soft mode can dominate that part in a cell.", "known_error": "These weren't checked against measurements, and defect levels in a quenched cell's gap can inflate them. In 99 chalcogenide cells the electronic constant was a median 6% above that of a method in VASP, and the static one 9%. In this cell, the program warned that the k-points may be too few for this response.", "electronic_dielectric_constant": 9.82, "static_dielectric_constant": 15.1, "mean_born_charges_e": {"Ge": 2.44, "Se": -1.5, "Te": -0.31}}, "run_times": ["r²SCAN+rVV10 relaxation, perturbation theory with a field and Allen–Feldman sums in our DFT code (100 atoms): 3,375 s on 16 vCPUs (AMD EPYC)."]}